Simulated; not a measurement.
{"formula": "ZnIn5S8", "space_group": "F-43m", "property": "phonon-limited electrical resistivity", "method": {"name": "Harmonic phonons and their coupling to the electrons by linear response in r²SCAN, without spin–orbit coupling, and then the Boltzmann equation, whose result our own script scales to the converged plasma energy", "program": "dft", "known_error": "In our tests it gave 0.35 to 1.6 times the measured resistivities of 37 compounds, and typically 0.85 times."}, "notes": ["The mesh of phonons stands for a supercell 15 Å wide. The electrons' smearing of 0.4 eV, with which the phonons were calculated, can hide a weak charge-density wave. For the sums over the Fermi surface, the phonons and their coupling were interpolated onto a much denser mesh.", "The wire is a square one along an edge of the cubic cell, whose walls scatter every electron diffusely. Wires in other directions may differ: in our two tests on cubic metals, they gave up to 7% more in NiAl, and about twice as much in ReO₃.", "The mean free path isn't scaled to the converged plasma energy, and its convergence with the mesh for the Fermi surface wasn't checked. With an eighth of the points on the mesh for the Fermi surface, the resistivity comes out within 1%, and the wire's differs by under 1%. The full mesh's density of states is within 3% of the converged one. The phonons' own mesh wasn't refined.", "In our tests on 20 superconductors, λ in r²SCAN was typically 1.5 times the value inferred from experiment."], "values": {"resistivity_300K_microohm_cm": 72, "resistivity_rise_300K_percent_per_K": 0.37, "resistivity_77K_microohm_cm": 11, "resistivity_of_8nm_wire_along_best_of_three_axes_300K_microohm_cm": 100, "current_weighted_mean_free_path_300K_nm": 5.2, "drude_lifetime_300K_fs": 8.1, "electronic_thermal_conductivity_by_wiedemann_franz_300K_W_per_m_K": 10, "plasma_energy_eV": 2.9, "root_mean_square_fermi_speed_1e6_m_per_s": 0.6, "states_of_both_spins_at_fermi_level_per_eV_per_atom": 0.2, "electron_phonon_coupling_lambda": 0.53, "transport_electron_phonon_coupling": 0.54, "phonon_energy_below_which_half_of_the_transport_coupling_lies_meV": 21, "phonon_energy_below_which_half_of_the_resistivity_at_77K_lies_meV": 7.1}, "structure": {"cell": {"a": 10.836}, "sites": [["Zn", "4a", 0, 0, 0], ["In", "4c", 0.25, 0.25, 0.25], ["In", "16e", 0.6274, 0.6274, 0.6274], ["S", "16e", 0.3834, 0.3834, 0.3834], ["S", "16e", 0.8716, 0.8716, 0.8716]], "relaxed_in": "r²SCAN", "starting_structure": "a calculated one from the Alexandria database"}, "ground_state": {"method": "r²SCAN", "program": "dft", "energy_above_hull_meV_per_atom": 44, "magnetic_order": "none"}, "notes_on_the_results": {"notes": ["In μΩ cm, the resistivity is 1207 times the transport coupling, λ_tr, over the square of the plasma energy in eV, times 0.94 for how fully 300 K excites the phonons, and times 0.99 for the rest: the current favours the states that scatter least, and the bands change within kT of the Fermi level. The rise with temperature and the value at 77 K are by Ziman's formula, which at 77 K lay 10 to 80% above the full Boltzmann equation in our tests.", "The remaining notes are on the crystal's structure and ground state.", "The ground state's Fermi level lies about 1.4 eV above a gap of about 1.2 eV, with 1 electron between them for every 14 atoms."]}, "run_times": {"this_property": ["r²SCAN single point (14 atoms, 3×3×3 k-mesh): 4 s on 4 vCPUs (AMD EPYC 9R45).", "r²SCAN single point (14 atoms, 7×7×7 k-mesh): 8 s on 16 vCPUs (AMD EPYC).", "r²SCAN relaxation (14 atoms, 5×5×5 k-mesh, 2 steps): 12 s on 4 vCPUs (Intel Xeon 6975P-C).", "r²SCAN DFPT electron–phonon coupling with its ground state, Boltzmann resistivity and Eliashberg equations (14 atoms, 4×4×4 k-mesh, 2×2×2 q-mesh, 12×12×12 fine k- and q-mesh): 17 min on 16 vCPUs (Intel Xeon).", "Together these used 4.6 vCPU-hours."]}}